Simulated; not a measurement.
{"material": "amorphous Hf₆₇Si₂₇Al₆ oxide", "family": "amorphous high-κ oxides", "design": {"base": "Hf", "second": "Si", "second_percent": 27, "third": "Al", "third_percent": 6, "fourth": null, "fourth_percent": 0, "nitrogen": 0}, "nominal_atomic_percent": {"Al": 2.02, "Hf": 22.56, "O": 66.33, "Si": 9.09}, "method": "One cell of this glass, which learned potentials quenched from the melt and DFT then relaxed. One cell's values scatter about the glass's. Springs kept the hot anions from pairing. So fast a quench leaves more disorder than a real glass has, and the composition may really crystallise or unmix. VASP then calculated the cells in r²SCAN+rVV10 at one k-point, without spin. A cell counts as relaxed if no force is over 0.15 eV/Å. A learned potential proposes how the ions follow a strain or a field, and directions in which it slides are pinned. That can leave one cell's modulus a fifth too high. The moduli are Voigt's averages, an upper bound. Neighbours are counted within 1.32 times the cation's usual distance to its three nearest anions, and their means are over the cations. The mean bond length averages each kind of bond's median. The formation energy is from the elements' crystals and molecules, whose runs had their own cutoff and k-meshes, with no correction. The electrons' responses are plain r²SCAN's. The spectrum is of independent electrons on a finer mesh, with the empty bands raised by HSE06's shift. Tauc's line is fitted where α is 30,000 to 200,000 per cm, and no gap is given where it ends well below the cells' lowest transitions. The index is at 633 nm, from ε∞ in a finite field, with that spectrum's dispersion.", "check_against_measurements": {"summary": "Against measurements on dense films and bulk glasses of oxides and oxynitrides, this method's mean error, and its root-mean-square error in a change, were: density 1% low and 5% (45 cases); Young's modulus 18% low and 21% (29 cases); index 1% high and 3% (34 cases); dielectric constant κ 3% low and 37% (76 cases); Tauc gap 13% low and 23% (31 cases, and 1 with no value). Over amorphous materials of all sorts, they were 1% high and 2% for 50 bond lengths, and 1% high and 13% for 53 coordination numbers. No formation energy or thermal conductivity was compared.", "properties": {"density": {"bar": "met", "least_change_taken_as_resolved": "12%"}, "Young's modulus": {"bar": "missed, with an error in a change of 21% (23% among films), against a bar of 11% and 64% for predicting no change", "least_change_taken_as_resolved": "26%"}, "refractive index": {"bar": "missed, with an error in a change of 4.1% among films, against a bar of 3.5% and 19% for predicting no change", "least_change_taken_as_resolved": "7%"}, "dielectric constant κ": {"bar": "missed, with an error in a change of 37% (45% among films), against a bar of 15% and 90% for predicting no change", "least_change_taken_as_resolved": "57%"}, "Tauc gap": {"bar": "missed, with an error in a change of 23%, against a bar of 9% and 39% for predicting no change", "least_change_taken_as_resolved": "26%"}, "mean bond length": {"bar": "missed, with an error in a change of 2.7% among films, against a bar of 2% and 22% for predicting no change", "least_change_taken_as_resolved": "4%"}, "mean coordination number": {"bar": "missed, with an error in a change of 13% (15% among films), against a bar of 10% and 69% for predicting no change", "least_change_taken_as_resolved": "17%"}}}, "atoms_in_the_cell": {"Al": 2, "Hf": 22, "O": 65, "Si": 9}, "density_g_per_cm3": 7.155, "mean_coordination": 5.576, "mean_bond_length_angstrom": 1.997, "formation_energy_ev_per_atom": -3.477, "static_dielectric_constant": 14.492, "refractive_index": 1.911, "tauc_gap_ev": 5.783, "electronic_dielectric_constant": 3.563, "hse06_gap_between_levels_at_gamma_ev": 5.686, "failures": ["It gave no elastic constants. They came out unstable, which this method's noise can cause."], "structure_from_the_learned_potential": {"cubic_cell_side_angstrom": 10.719, "positions_angstrom": {"Al": [[2.373, 10.364, 8.124], [0.095, 10.229, 6.027]], "Hf": [[1.366, 2.359, 7.782], [3.843, 0.65, 2.237], [6.898, 5.697, 5.045], [6.229, 8.788, 3.824], [6.618, 3.309, 7.354], [7.021, 6.291, 1.072], [1.549, 5.67, 7.632], [3.722, 3.305, 5.285], [1.927, 3.951, 2.356], [0.421, 7.162, 4.355], [7.291, 2.97, 0.097], [6.462, 9.899, 0.771], [8.609, 8.336, 6.629], [5.014, 6.334, 8.45], [5.487, 3.781, 2.648], [4.509, 0.365, 5.9], [10.186, 4.116, 9.935], [3.799, 7.908, 5.712], [0.19, 1.567, 0.79], [9.928, 4.253, 5.727], [4.779, 1.247, 9.644], [9.502, 5.114, 2.49]], "O": [[6.496, 10.49, 5.581], [9.456, 3.475, 3.748], [10.691, 8.692, 2.593], [8.474, 4.698, 0.772], [2.451, 9.864, 2.289], [9.662, 1.315, 2.33], [10.688, 4.125, 7.785], [8.107, 4.204, 8.884], [9.248, 5.94, 4.474], [4.153, 4.699, 9.258], [8.434, 9.418, 0.884], [0.762, 2.409, 9.673], [9.658, 6.07, 9.687], [3.183, 9.711, 6.707], [5.954, 2.86, 9.229], [5.214, 6.978, 4.591], [10.558, 8.467, 5.878], [3.076, 4.877, 1.055], [0.076, 2.334, 6.029], [4.37, 0.011, 0.388], [6.198, 7.924, 1.912], [6.906, 6.403, 9.626], [8.236, 9.144, 3.462], [8.052, 1.47, 4.479], [4.991, 2.304, 6.63], [0.607, 5.769, 5.871], [7.341, 7.732, 5.332], [8.888, 7.032, 1.855], [1.66, 3.021, 4.209], [5.312, 8.146, 7.449], [7.342, 2.669, 2.264], [5.927, 4.635, 0.855], [1.985, 1.974, 1.738], [2.253, 7.595, 4.583], [0.811, 0.192, 7.506], [5.84, 8.817, 9.912], [0.707, 5.626, 2.99], [7.702, 1.691, 7.072], [3.376, 6.453, 7.132], [4.72, 2.358, 1.485], [2.638, 9.382, 9.475], [7.085, 5.38, 3.013], [1.553, 4.957, 9.624], [3.657, 4.293, 3.464], [9.067, 10.399, 6.121], [1.423, 7.946, 0.589], [2.513, 3.889, 6.942], [6.733, 0.968, 10.639], [5.716, 10.418, 2.575], [1.189, 7.421, 8.568], [4.461, 9.495, 4.598], [2.538, 1.547, 6.012], [2.986, 1.273, 8.64], [5.698, 3.995, 4.779], [8.033, 4.224, 6.082], [0.491, 10.38, 0.585], [8.544, 6.527, 7.436], [0.142, 3.898, 1.227], [5.333, 10.717, 8.119], [0.748, 0.257, 4.578], [5.965, 5.316, 7.079], [7.633, 9.26, 8.057], [3.358, 6.883, 9.976], [4.206, 1.551, 4.167], [9.164, 2.381, 10.524]], "Si": [[8.611, 2.152, 3.167], [8.292, 5.863, 8.881], [3.026, 5.249, 10.253], [6.062, 9.264, 8.386], [9.037, 8.666, 2.168], [7.823, 0.681, 5.85], [1.184, 9.27, 1.522], [2.065, 7.952, 9.815], [1.224, 1.703, 5.016]]}}, "structure_relaxed_by_dft": {"cubic_cell_side_angstrom": 10.696, "positions_angstrom": {"Al": [[2.38, 10.363, 8.119], [0.111, 10.198, 6.014]], "Hf": [[1.367, 2.366, 7.768], [3.846, 0.637, 2.247], [6.911, 5.698, 5.042], [6.225, 8.793, 3.835], [6.601, 3.318, 7.353], [6.999, 6.268, 1.079], [1.549, 5.672, 7.592], [3.72, 3.322, 5.268], [1.913, 3.956, 2.348], [0.408, 7.147, 4.332], [7.271, 2.936, 0.101], [6.41, 9.834, 0.763], [8.603, 8.332, 6.648], [5.011, 6.37, 8.433], [5.484, 3.742, 2.641], [4.501, 0.387, 5.907], [10.161, 4.094, 9.908], [3.781, 7.92, 5.683], [0.195, 1.561, 0.789], [9.907, 4.238, 5.724], [4.735, 1.297, 9.723], [9.465, 5.08, 2.484]], "O": [[6.481, 10.469, 5.612], [9.425, 3.447, 3.741], [10.668, 8.665, 2.587], [8.44, 4.678, 0.769], [2.453, 9.838, 2.305], [9.641, 1.279, 2.33], [10.665, 4.119, 7.756], [8.101, 4.192, 8.865], [9.211, 5.906, 4.468], [4.174, 4.7, 9.219], [8.398, 9.363, 0.852], [0.754, 2.394, 9.656], [9.652, 6.056, 9.684], [3.165, 9.706, 6.692], [5.948, 2.849, 9.218], [5.227, 7.004, 4.594], [10.54, 8.439, 5.868], [3.064, 4.864, 1.037], [0.079, 2.327, 6.011], [4.354, 10.642, 0.404], [6.186, 7.911, 1.926], [6.899, 6.382, 9.61], [8.225, 9.156, 3.447], [8.023, 1.452, 4.492], [4.991, 2.324, 6.593], [0.614, 5.742, 5.831], [7.373, 7.727, 5.314], [8.859, 7.005, 1.874], [1.645, 3.034, 4.194], [5.298, 8.157, 7.393], [7.32, 2.634, 2.267], [5.902, 4.615, 0.86], [1.995, 1.968, 1.741], [2.242, 7.571, 4.544], [0.82, 0.204, 7.489], [5.789, 8.738, 9.868], [0.692, 5.601, 2.983], [7.7, 1.699, 7.096], [3.369, 6.466, 7.1], [4.713, 2.33, 1.371], [2.639, 9.368, 9.458], [7.064, 5.345, 3.005], [1.56, 4.919, 9.571], [3.654, 4.272, 3.424], [9.065, 10.379, 6.128], [1.428, 7.915, 0.597], [2.516, 3.892, 6.926], [6.702, 0.939, 10.622], [5.727, 10.418, 2.574], [1.171, 7.408, 8.547], [4.448, 9.516, 4.581], [2.552, 1.56, 5.985], [2.982, 1.298, 8.632], [5.677, 4.019, 4.76], [8.007, 4.203, 6.07], [0.499, 10.349, 0.58], [8.535, 6.502, 7.413], [0.132, 3.868, 1.223], [5.282, 0.03, 8.146], [0.76, 0.249, 4.566], [5.957, 5.322, 7.069], [7.599, 9.269, 8.049], [3.344, 6.866, 9.936], [4.219, 1.585, 4.131], [9.143, 2.362, 10.507]], "Si": [[8.591, 2.115, 3.174], [8.285, 5.853, 8.869], [3.028, 5.227, 10.21], [6.021, 9.274, 8.363], [9.013, 8.648, 2.153], [7.814, 0.68, 5.878], [1.187, 9.242, 1.527], [2.053, 7.941, 9.793], [1.226, 1.704, 4.993]]}}, "run_times": ["melt and quench on the learned potential PET-MAD-S 1.6 (with VASP's single points, to correct its pressure), 4 runs (98 to 101 atoms): 3,080 to 4,424 s each on 4 vCPUs (Intel Xeon).", "r²SCAN+rVV10 relaxation in VASP, 6 runs (98 to 101 atoms): 275 to 1,483 s each on 16 vCPUs (AMD EPYC, Intel Xeon).", "r²SCAN response to a field in VASP, 4 runs (98 to 101 atoms): 841 to 1,504 s each on 16 vCPUs (AMD EPYC, Intel Xeon).", "r²SCAN+rVV10 force constants in VASP, 4 runs (98 to 101 atoms): 546 to 656 s each on 16 vCPUs (AMD EPYC, Intel Xeon).", "r²SCAN+rVV10 elastic constants in VASP, 4 runs (98 to 101 atoms): 873 to 1,288 s each on 16 vCPUs (AMD EPYC, Intel Xeon).", "HSE06 levels in VASP, 4 runs (98 to 101 atoms): 173 to 236 s each on 16 vCPUs (AMD EPYC).", "r²SCAN optical spectrum in VASP, 4 runs (98 to 101 atoms): 525 to 817 s each on 16 vCPUs (AMD EPYC).", "r²SCAN+rVV10 elastic constants in VASP, with no result, 2 runs: 893 to 1,303 s each on 16 vCPUs (AMD EPYC).", "melt and quench on the learned potential PET-MAD-S 1.6, 2 runs (98 to 101 atoms): 4,738 to 5,020 s each on 4 vCPUs (Intel Xeon)."]}